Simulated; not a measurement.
{"formula": "Ba2Au3Sn4As", "space_group": "P-4m2", "property": "relaxed structure and formation energy", "method": {"name": "r²SCAN", "program": "dft", "known_error": "On alloys and other crystals with few anions or none in our tests, it missed measured formation enthalpies by 0.05 eV per atom and volumes by 1.5% on average. Its competing phases and elements may have used any of our builds. Put on one zero, their energies agreed within 0.13 meV per atom in nine of ten, but about one magnetic run in fifty ended in another state."}, "notes": ["A learned potential took the relaxation's first steps, and DFT finished it. No distortion of lower symmetry was looked for, except any that an order of spins or orbitals brings, so the crystal may be unstable against one.", "The values with spin–orbit coupling rest on a further run, with no atom moved. All the others leave it out.", "The hull is built from a list of measured and predicted phases of these elements, in the same method. Most of those were relaxed by a learned potential and then loosely by DFT, which in a few left the potential's cell as it was.", "In our tests the cohesive energies of 22 transition metals missed by 0.4 eV per atom on average, and a compound carries its elements' errors in proportion.", "The states at the Fermi level are averaged over about 0.1 eV.", "A label such as Au1 counts that element's sites, in the structure's order.", "Our list of phases has no other structure of this formula, so none was compared.", "r²SCAN puts grey tin, the reference for Sn, about 0.1 eV per atom too far below white tin, the metal (against the real difference in Mehl et al., arXiv:2010.07168). So a metal's formation energy can be about 0.1 eV too high for each Sn atom, as our fit to measured intermetallics also finds, with a wide scatter. That changes its energy above the hull only where elemental Sn is a competing phase."], "structure": {"cell": {"a": 4.981, "c": 10.769}, "sites": [["Ba", "2g", 0, 0.5, 0.242], ["Au", "1a", 0, 0, 0], ["Au", "2g", 0, 0.5, 0.6243], ["Sn", "1c", 0.5, 0.5, 0.5], ["Sn", "1d", 0, 0, 0.5], ["Sn", "2g", 0, 0.5, 0.8776], ["As", "1b", 0.5, 0.5, 0]], "relaxed_in": "r²SCAN", "before_relaxation": {"source": "a calculated one from the Alexandria database", "space_group": "P-4m2", "cell": {"a": 5.032, "c": 10.855}, "sites": [["Ba", "2g", 0, 0.5, 0.2407], ["Au", "1a", 0, 0, 0], ["Au", "2g", 0, 0.5, 0.6264], ["Sn", "1c", 0.5, 0.5, 0.5], ["Sn", "1d", 0, 0, 0.5], ["Sn", "2g", 0, 0.5, 0.88], ["As", "1b", 0.5, 0.5, 0]]}}, "values": {"formation_energy_eV_per_atom": -0.607, "energy_above_hull_meV_per_atom": 39, "cohesive_energy_eV_per_atom": 3.63, "band_gap_eV": 0.0, "states_at_fermi_level_per_eV_per_atom": 0.39, "unenhanced_sommerfeld_coefficient_mJ_per_K2_per_mol_of_atoms": 0.92, "density_g_per_cm3": 8.8, "volume_Å3_per_atom": 26.72, "magnetic_order": "none", "formation_energy_with_spin_orbit_eV_per_atom": -0.616, "band_gap_with_spin_orbit_eV": 0.0, "states_at_fermi_level_with_spin_orbit_per_eV_per_atom": 0.35, "dimensions_of_bonding": 3, "is_polar": false, "nearest_neighbours_Å": {"Au–Sn": 2.73, "Sn–As": 2.82, "Ba–Au": 3.6}, "neighbours": {"Ba": "6 Au (2 at 3.60 and 4 at 3.81 Å), 2 As at 3.60 Å and 9 Sn (4 at 3.73, 4 at 3.75 and 1 at 3.92 Å)", "Au1": "4 Sn at 2.82 Å and 4 Ba at 3.60 Å", "Au2": "5 Sn (1 at 2.73 and 4 at 2.83 Å) and 4 Ba at 3.81 Å", "Sn1 and Sn2": "4 Au at 2.83 Å, 4 Sn at 3.52 Å and 4 Ba at 3.73 Å", "Sn3": "3 Au (1 at 2.73 and 2 at 2.82 Å), 2 As at 2.82 Å and 5 Ba (4 at 3.75 and 1 at 3.92 Å)", "As": "4 Sn at 2.82 Å and 4 Ba at 3.60 Å"}, "lowest_mixture_of_other_formulas": [{"formula": "BaAu2Sn2", "space_group": "P4/nmm", "share_of_atoms": 0.5, "formation_energy_eV_per_atom": -0.641}, {"formula": "BaAuAs", "space_group": "P6_3/mmc", "share_of_atoms": 0.3, "formation_energy_eV_per_atom": -1.085, "structure_is_from": "the Materials Project"}, {"formula": "Sn", "share_of_atoms": 0.2}], "energy_above_that_mixture_meV_per_atom": 39}, "notes_on_the_results": {"notes": ["The formation energy is relative to bcc Ba, fcc Au, grey Sn and black As (not its usual form).", "No lower state came from starting with parallel spins."]}, "run_times": {"relaxation_and_ground_state": ["The learned potential PET-MAD, first guess at the structure, which DFT may not use (10 atoms): 9 s on 4 vCPUs (AMD EPYC).", "r²SCAN single point, 5 runs (10 atoms): from 11 s (128 k-points, light settings) to 25 s (384 k-points) on 4 vCPUs (AMD EPYC), summing to 99 s.", "r²SCAN relaxation (10 atoms, 144 k-points, 5 steps): 12 s on 16 vCPUs (AMD EPYC).", "r²SCAN single point with band energies (10 atoms, 192 k-points, bands at 104 k-points): 18 s on 16 vCPUs (AMD EPYC).", "r²SCAN single point with density of states (10 atoms, 64 k-points, 512-point k-mesh for the density of states): 34 s on 4 vCPUs (AMD EPYC).", "r²SCAN+SOC single point with density of states (10 atoms, 64 k-points, 512-point k-mesh for the density of states): 35 s on 16 vCPUs (AMD EPYC).", "Together these used 27 vCPU-minutes."]}}